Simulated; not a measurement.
{"formula": "C4H8N2O5", "space_group": "P2_1/c", "property": "relaxed structure and formation energy", "method": {"name": "r²SCAN+rVV10", "program": "dft", "known_error": "On molecular and organic crystals with hydrogen in our tests, none with a Hubbard U, it put 14 formation energies 0.1 eV per atom below their measured enthalpies, and made volumes 5% too small, on average. Its competing phases and elements may have used any of our builds. Put on one zero, their energies agreed within 0.13 meV per atom in nine of ten, but about one magnetic run in fifty ended in another state."}, "notes": ["The hull is built from a list of measured and predicted phases of these elements, in the same method. Most of those were relaxed by a learned potential and then loosely by DFT, which in a few left the potential's cell as it was.", "The formation energy leaves out zero-point energy, which matters with so much hydrogen, and in our tests those of compounds rich in N–H bonds lay 0.06 to 0.19 eV per atom below their measured enthalpies.", "The cohesive energy is relative to free atoms, and not to free molecules.", "An organic compound can lie far above the hull and still keep, since its bonds change only over high barriers.", "The groups are judged by their atoms' distances, and leave out bonds to metals.", "A label such as C1 counts that element's sites, in the structure's order.", "The formation energy is relative to graphite, H₂ molecules, O₂ molecules and N₂ molecules.", "Our list of phases has no other structure of this formula, so none was compared.", "In a crystal of molecules, the gap in r²SCAN+rVV10 was typically 35 to 45% narrower than by G₀W₀ in our tests."], "values": {"formation_energy_eV_per_atom": -0.749, "energy_above_hull_meV_per_atom": 88, "cohesive_energy_eV_per_atom": 4.61, "band_gap_eV": 4.29, "gap_is_direct": false, "least_direct_gap_eV": 4.33, "density_g_per_cm3": 1.7, "volume_Å3_per_atom": 8.44, "magnetic_order": "none", "covalent_groups_of_non_metals_per_formula_unit": {"C4H4N2O3": 1, "H2O": 2}, "dimensions_of_bonding": 0, "is_polar": false, "nearest_neighbours_Å": {"H–O": 0.97, "H–N": 1.04, "C–H": 1.09, "C–O": 1.22}, "neighbours": {"C1 and C4": "1 O at 1.23 Å, 1 N at 1.36 Å and 1 C at 1.50 Å", "C2": "2 H at 1.09 and 1.10 Å (106° apart) and 2 C at 1.50 Å (C–C–C 116°)", "C3": "1 O at 1.22 Å and 2 N at 1.37 and 1.38 Å", "H1 and H3": "1 C at 1.09 to 1.10 Å", "H2 and H4": "1 N at 1.04 to 1.05 Å, facing 1 O at 1.65 to 1.72 Å (N–H···O 169 to 175°)", "H5, H6 and H7": "1 O at 0.97 to 0.98 Å, facing 1 O at 1.76 to 1.83 Å (O–H···O 160 to 171°)", "H8": "1 O at 0.98 Å, facing 1 O at 1.73 Å (O–H···O 175°)", "O1, O2 and O3": "1 C at 1.22 to 1.23 Å", "O4 and O5": "2 H at 0.97 to 0.98 Å (108 to 109° apart)", "N1 and N2": "1 H at 1.04 to 1.05 Å and 2 C at 1.36 to 1.38 Å (C–N–C 125 to 126°)"}, "lowest_mixture_of_other_formulas": [{"formula": "NH4HCO3", "space_group": "Pccn", "share_of_atoms": 0.789, "formation_energy_eV_per_atom": -0.965, "structure_is_from": "the Materials Project"}, {"formula": "C3H3O3N3", "space_group": "C2/c", "share_of_atoms": 0.105, "formation_energy_eV_per_atom": -0.711, "structure_is_from": "the Materials Project"}, {"formula": "C", "share_of_atoms": 0.105}], "energy_above_that_mixture_meV_per_atom": 88}, "measured": ["Measured at 190 K: a = 6.138 Å, b = 12.731 Å, c = 10.557 Å and β = 122.98° (Nichol and Clegg, Acta Crystallographica B, 2005; COD 2100273). The relaxed volume is 7.3% smaller. In the measured cell, the relaxed fractional coordinates put every atom but H within 0.16 Å of its measured place, and every H within 0.25 Å. A measured place of H is often rough, above all where it was found with X-rays, which hardly see H and put it too near the atom that it is bonded to.", "Measured: volume 9.01 Å³/atom (100 K, diffraction).", "Measured: volume 9.17 Å³/atom (215 K, diffraction).", "Measured: volume 9.10 Å³/atom (190 K, diffraction)."], "structure": {"cell": {"a": 5.839, "b": 12.581, "c": 10.28, "beta": 121.84}, "sites": [["C", "4e", 0.0544, 0.2044, 0.3303], ["C", "4e", 0.0927, 0.688, 0.3393], ["C", "4e", 0.131, 0.0144, 0.3713], ["C", "4e", 0.1386, 0.5749, 0.3921], ["H", "4e", 0.0247, 0.2265, 0.1188], ["H", "4e", 0.0425, 0.0812, 0.8188], ["H", "4e", 0.2849, 0.7301, 0.3935], ["H", "4e", 0.2738, 0.1302, 0.5394], ["H", "4e", 0.4117, 0.5786, 0.1608], ["H", "4e", 0.4128, 0.0613, 0.1597], ["H", "4e", 0.4508, 0.6389, 0.6851], ["H", "4e", 0.4654, 0.2496, 0.7297], ["O", "4e", 0.0844, 0.2082, 0.8903], ["O", "4e", 0.229, 0.5606, 0.9599], ["O", "4e", 0.2755, 0.5516, 0.5287], ["O", "4e", 0.4244, 0.1734, 0.7176], ["O", "4e", 0.4938, 0.886, 0.7599], ["N", "4e", 0.0196, 0.0024, 0.7843], ["N", "4e", 0.1635, 0.1171, 0.4211]], "relaxed_in": "r²SCAN+rVV10", "before_relaxation": {"source": "a measured one from the Crystallography Open Database", "space_group": "P2_1/c", "cell": {"a": 6.138, "b": 12.731, "c": 10.557, "beta": 122.98}, "sites": [["C", "4e", 0.0667, 0.204, 0.33], ["C", "4e", 0.0858, 0.687, 0.338], ["C", "4e", 0.1273, 0.0151, 0.3711], ["C", "4e", 0.1359, 0.575, 0.3901], ["H", "4e", 0.0084, 0.2214, 0.1213], ["H", "4e", 0.0454, 0.064, 0.8104], ["H", "4e", 0.2551, 0.723, 0.3826], ["H", "4e", 0.2601, 0.1303, 0.5161], ["H", "4e", 0.424, 0.5824, 0.175], ["H", "4e", 0.428, 0.0708, 0.17], ["H", "4e", 0.456, 0.645, 0.699], ["H", "4e", 0.47, 0.2361, 0.727], ["O", "4e", 0.1063, 0.2095, 0.8876], ["O", "4e", 0.2188, 0.5582, 0.9585], ["O", "4e", 0.2706, 0.5523, 0.5236], ["O", "4e", 0.4443, 0.1728, 0.7164], ["O", "4e", 0.4964, 0.8865, 0.7599], ["N", "4e", 0.0227, 0.0013, 0.7827], ["N", "4e", 0.1659, 0.1172, 0.4198]]}}, "notes_on_the_results": {"notes": ["DFT reaches this structure both by itself and after a learned potential has taken the relaxation's first steps. No distortion of lower symmetry was looked for, except any that an order of spins or orbitals brings, so the crystal may be unstable against one.", "Its volume ends 7% smaller than in the measured structure from which it began. The calculation leaves out thermal and zero-point expansion.", "The strongest bonds, judged by their lengths, form separate C₄H₄O₃N₂ and H₂O groups, and the shortest contact between those is H–O at 1.65 Å. Between atoms other than H it is O–N at 2.69 Å.", "No moments survive from a start with parallel spins.", "The band gap is indirect, from a point near k = (0.39, 0, 0.06) to Γ. The least direct gap lies at Γ. Here k is in the reciprocal axes of the conventional cell."]}, "run_times": {"relaxation_and_ground_state": ["The learned potential PET-MAD, first guess at the structure, which DFT may not use (76 atoms): 48 s on 4 vCPUs (AMD EPYC).", "r²SCAN+rVV10 single point (76 atoms, 12 k-points, spin-polarised): 3 s on one H100 GPU.", "r²SCAN+rVV10 single point (76 atoms, 12 k-points, spin-polarised): 25 s on 16 vCPUs (Intel Xeon).", "r²SCAN+rVV10 relaxation (76 atoms, 12 k-points, 12 steps): 7 s on one H100 GPU.", "r²SCAN+rVV10 relaxation, 2 runs (76 atoms): 42 s (12 k-points, 6 steps) and 49 s (16 k-points, 2 steps) on 4 vCPUs (Intel Xeon 6975P-C).", "r²SCAN+rVV10 relaxation, 2 runs (76 atoms): 22 s (12 k-points, 9 steps) and 23 s (60 k-points, 2 steps) on 16 vCPUs (Intel Xeon).", "r²SCAN+rVV10 single point with band energies (76 atoms, 16 k-points, bands at 64 k-points): 3 s on one H100 GPU.", "r²SCAN+rVV10 single point with band energies (76 atoms, 16 k-points, bands at 33 k-points): 16 s on 16 vCPUs (Intel Xeon 6975P-C).", "Together these used 32 vCPU-minutes and 13 s of an H100."]}}